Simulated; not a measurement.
{"formula": "Pd3Ag2Au6", "space_group": "C2/m", "property": "Mössbauer parameters", "of": {"nucleus": "197Au"}, "method": {"name": "r²SCAN", "program": "dft", "known_error": "Those of linear gold(I) were 11 to 38% too small, and those of square-planar gold(III) up to 1.9 mm/s off, most of all where the measured one is near zero."}, "notes": ["Spin–orbit coupling is left out, which can move the gradients at and beside Au. In our tests it moved some heavy elements' by next to nothing, and Bi's in Bi₂Se₃ by over half.", "Where the asymmetry is near 1, the signs and Vzz's axis say little."], "caution": "Some of these results are doubtful; see the notes after them.", "values": {"sites": {"Au1": {"isomer_shift_mm_per_s": null, "quadrupole_splitting_mm_per_s": -0.37, "Vzz_1e21_V_per_m2": -3.51, "asymmetry": 0.12, "Vzz_axis": "at 43° to its shortest bond (to Au)"}, "Au2": {"isomer_shift_mm_per_s": null, "quadrupole_splitting_mm_per_s": -0.32, "Vzz_1e21_V_per_m2": -2.67, "asymmetry": 0.88, "Vzz_axis": "along a"}, "Au3": {"isomer_shift_mm_per_s": null, "quadrupole_splitting_mm_per_s": 0.42, "Vzz_1e21_V_per_m2": 4.0, "asymmetry": 0.02, "Vzz_axis": "at 44° to its shortest bond (to Au)"}}}, "structure": {"cell": {"a": 9.035, "b": 4.08, "c": 10.31, "beta": 105.06}, "sites": [["Pd", "2a", 0, 0, 0], ["Pd", "4i", 0.0916, 0, 0.6349], ["Ag", "4i", 0.1807, 0, 0.2736], ["Au", "4i", 0.2725, 0, 0.9078], ["Au", "4i", 0.365, 0, 0.5447], ["Au", "4i", 0.454, 0, 0.1826]], "relaxed_in": "r²SCAN", "starting_structure": "a calculated one from the Alexandria database"}, "ground_state": {"method": "r²SCAN", "program": "dft", "energy_above_hull_meV_per_atom": 0, "magnetic_order": "none"}, "notes_on_the_results": {"notes": ["The parameters are for atoms at rest. Velocities are for the γ ray of 77.3 keV. The splitting has the sign of eQVzz, for the ground level's tabulated quadrupole moment Q of +547 mb (Stone, IAEA, INDC(NDS)-0833, 2021). A site's number counts its element's sites in the structure's order.", "At Au1 the isomer shift comes out as +0.15 mm/s.", "At Au2 the isomer shift comes out as +0.35 mm/s.", "At Au2, a coarser mesh of k-points changes the quadrupole splitting by 0.02 mm/s.", "At Au3 the isomer shift comes out as +0.06 mm/s.", "By Löwdin's projections in the DFT code, Au1's d orbitals hold 9.77 electrons, and dxy + dx²−y² − (dxz + dyz)/2 − dz² is +0.01, with z along the axis of Vzz; Au2's d orbitals hold 9.77 electrons, and dxy + dx²−y² − (dxz + dyz)/2 − dz² is +0.01, with z along the axis of Vzz; Au3's d orbitals hold 9.77 electrons, and dxy + dx²−y² − (dxz + dyz)/2 − dz² is +0.01, with z along the axis of Vzz. These counts move charge from anions to cations, so they compare only between sites with like neighbours, and to about 0.03 electron. A positive imbalance makes Vzz more positive, but uneven p orbitals, which aren't counted, often outweigh it.", "The isomer shift is against a source in Pt, from the density at the nucleus by a straight line that is fitted to the measured shifts of 12 sites. It misses those by nearly a fifth of their range, so the shift isn't given as a value."]}, "run_times": {"this_property": ["r²SCAN single point with electric field gradients (11 atoms, 1,080 k-points): 61 s on 16 vCPUs (Intel Xeon).", "r²SCAN single point with electric field gradients on a coarser k-mesh as a check (11 atoms, 540 k-points): 24 s on 4 vCPUs (AMD EPYC).", "r²SCAN single point (11 atoms, 540 k-points): 83 s on 16 vCPUs (AMD EPYC).", "Together these used 40 vCPU-minutes."]}}